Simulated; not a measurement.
{"formula": "Li2RuTeO6", "space_group": "Pnn2", "property": "band gap", "method": {"name": "HSE06, without phonons or spin–orbit coupling", "program": "dft", "known_error": "In our one test on a magnet of a 4d or 5d metal HSE06's gap was about 2 eV wider than the measured one, and in 44 magnetic insulators of 3d metals it missed by 0.7 eV on average."}, "notes": ["The least direct gap is taken within one spin.", "HSE06's band edges were sought on its k-mesh, at points where the ground state's bands lie at or near their edges, and where its own levels pointed to a narrower gap. So a place that symmetry doesn't fix is usually taken from those bands, and is only rough.", "Spin–orbit coupling, which is left out, may change this gap.", "Coordinates of k are in the reciprocal axes of the conventional cell.", "The remaining notes are on the crystal's structure and ground state.", "The magnetic orders were compared without spin–orbit coupling, which is strong on Ru, and can change which is lowest.", "r²SCAN can choose the wrong magnetic order, or give one to a crystal that really has none."], "caution": "Some of these results are doubtful; see the notes after them.", "values": {"band_gap_eV": 1.73, "gap_type": "indirect", "valence_top_at": "near k = (0.01, 0.18, 0.22)", "conduction_bottom_at": "Γ", "least_direct_gap_eV": 1.77, "least_direct_gap_at": "Γ", "band_gap_with_spin_orbit_eV": null}, "structure": {"cell": {"a": 4.838, "b": 5.17, "c": 8.36}, "sites": [["Li", "2a", 0, 0, 0], ["Li", "2b", 0, 0.5, 0.3937], ["Ru", "2a", 0, 0, 0.6018], ["Te", "2b", 0, 0.5, 0.7886], ["O", "4c", 0.204, 0.3337, 0.6131], ["O", "4c", 0.2062, 0.8232, 0.7758], ["O", "4c", 0.2458, 0.3386, 0.9423]], "relaxed_in": "r²SCAN", "starting_structure": "a calculated one from the Open Quantum Materials Database"}, "ground_state": {"method": "r²SCAN", "program": "dft", "energy_above_hull_meV_per_atom": 19, "band_gap_eV": 0.29, "band_gap_with_spin_orbit_eV": 0.29, "magnetic_order": "ferromagnetic", "kind_of_order_is_decided_in_this_method": false}, "notes_on_the_results": {"notes": ["At their nearest, the two edges' k-points lie 0.28 Å⁻¹ apart.", "Both edges belong to the minority spin.", "HSE06 can hold up moments and open a false gap in a compound of a 4d or 5d metal that is really a metal, as many ruthenates and molybdates are.", "HSE06 with spin–orbit coupling isn't set up here for magnets. The change that the coupling makes in r²SCAN would leave a gap of 1.73 eV, but what it does to this partly filled shell there needn't hold in HSE06.", "The remaining notes are on the crystal's structure and ground state.", "The magnetic order is undecided, since an order that lay near or below parallel spins in rougher runs has no final run on this structure.", "A distortion to a lower symmetry strains the crystal by up to 0.8% and shifts atoms by up to 0.06 Å, which is averaged out in the structure that is given."]}, "run_times": {"this_property": ["HSE06 single point with band energies (20 atoms, 48 k-points, bands at 8 k-points, spin-polarised): 1.9 min on 16 vCPUs (Intel Xeon)."]}}